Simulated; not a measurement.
{"formula": "RbTl2I3", "space_group": "I4/mmm", "property": "orbital make-up of the electronic states", "method": {"name": "r²SCAN+rVV10, with Löwdin's projections of the states", "program": "our DFT code", "known_error": "In our tests on 61 crystals, our DFT code and VASP agreed within 0.05 eV on a centre and 1 point on a share nine times in ten, but another choice of orbitals often changes a share by 10 to 60% of itself, and typically moves a centre by 0.1 eV, or by 0.3 for an early metal's d and 0.7 for a metal's p."}, "notes": ["Our DFT code projects the states on free atoms' orbitals, made orthogonal by Löwdin's method, and our own script averages over energy, so counts and shares are approximate.", "A shell's centre is the mean energy of the middle 80% of its filled states, over all its element's atoms, and its marks are the means around their 10% and 90% points. Its count includes its share of the bonds, so a formally empty shell has one too.", "Energies are from the valence-band top, and states are counted down to −17 eV. A shell may have gaps between its marks, so its centre is a mean and needn't be a level. Weight in a distant band can pull a mark far out, and the centre too.", "The shares of the highest filled and the lowest empty state are means over any states that are degenerate with them. Those within 0.3 eV can differ, since a flatter band nearby can outweigh that state.", "The rest of the states lies in shells that aren't named, such as most elements' outer s, or in no orbital, as between the atoms. Most metals' empty p shells aren't projected on, so their neighbours' counts and shares take in part of that weight.", "These states are calculated without spin–orbit coupling, which would split I 5p, Rb 4p and Tl 6p.", "The remaining notes are on the crystal's structure and ground state.", "Without spin–orbit coupling, the gap in r²SCAN+rVV10 of a halide of Tl or Pb is typically about 10% too narrow.", "With spin–orbit coupling a gap in r²SCAN+rVV10 is usually too narrow, so it needn't be nearer the real one than the gap without."], "values": {"filled_shells": {"Rb 4p": {"electrons_per_atom": 6.0, "centre_eV": -10.14, "lower_mark_eV": -10.3, "upper_mark_eV": -10.0}, "Tl 6s": {"electrons_per_atom": 2.0, "centre_eV": -4.08, "lower_mark_eV": -4.9, "upper_mark_eV": -0.5}, "Tl 6p": {"electrons_per_atom": 0.9, "centre_eV": null, "lower_mark_eV": null, "upper_mark_eV": -1.1}, "I 5p": {"electrons_per_atom": 5.4, "centre_eV": -1.43, "lower_mark_eV": -2.7, "upper_mark_eV": -0.6}}, "shares_within_0.3_eV_of_the_valence_band_top_percent": {"I 5p": 69, "Tl 6s": 27, "Tl 6p": 3, "the rest": 1}, "shares_within_0.3_eV_of_the_conduction_band_bottom_percent": {"Tl 6p": 82, "I 5p": 3, "the rest": 14}, "shares_of_the_highest_filled_state_percent": {"I 5p": 69, "Tl 6s": 29, "the rest": 1}, "shares_of_the_lowest_empty_state_percent": {"Tl 6p": 83, "I 5p": 2, "the rest": 15}}, "structure": {"cell": {"a": 4.996, "c": 21.206}, "sites": [["Rb", "2a", 0, 0, 0], ["Tl", "4e", 0, 0, 0.3331], ["I", "2b", 0, 0, 0.5], ["I", "4e", 0, 0, 0.1702]], "relaxed_in": "r²SCAN+rVV10", "starting_structure": "a calculated one, made by putting other elements into a structure from the Materials Project or the Crystallography Open Database and relaxing it with the learned potential PET-OMat"}, "ground_state": {"method": "r²SCAN+rVV10", "program": "our DFT code", "energy_above_hull_meV_per_atom": 20, "magnetic_order": "none"}, "notes_on_the_results": {"notes": ["Part of Tl 6p lies far down, among the s bands, which pull its lower mark down to −11.8 eV, and can pull its centre too, which comes out at −3.10 eV, so neither is given as a value.", "The highest energy at which Rb 4p holds most of the states is −9.88 eV, and the next band begins 4.80 eV above that."]}, "run_times": {"this_property": ["Our DFT code, r²SCAN+rVV10 single point with density of states (6 atoms, 5×5×5 k-mesh, 12×12×12 k-mesh for the density of states): 22 s on 16 vCPUs (Intel Xeon)."]}}